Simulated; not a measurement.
{"formula": "NaPuSnCl6", "space_group": "P-31c", "property": "magnetic ground state among collinear orders", "method": {"name": "r²SCAN+U (U = 1 eV on Pu)", "program": "dft", "known_error": "Our tests don't give its error for the magnetic order of a compound of Np or Pu, and it can choose the wrong order, or give one to a crystal that really has none."}, "notes": ["The moments are spins alone, and a site's is that within a sphere whose radius is about 0.4 of its atom's shortest bond.", "The values with spin–orbit coupling rest on a further run, with no atom moved and the spins started along c. All the others leave it out. A small change in an actinide's spin doesn't show that the coupling matters little.", "The moments on plutonium are the spins alone, without the orbital moment, which opposes the spin and is usually as large or larger. The real moments on plutonium, and their order, may be quite different, or they may vanish. With five 5f electrons plutonium's real moment is about 1 μB at most, and with six it is zero, so a larger spin here doesn't mean a larger real moment.", "With spin–orbit coupling a gap in r²SCAN+U is usually too narrow, so it needn't be nearer the real one than the gap without."], "caution": "Some of these results are doubtful; see the notes after them.", "values": {"magnetic_order": "ferromagnetic", "kind_of_order_is_decided_in_this_method": false, "net_moment_μB_per_formula_unit": 5.0, "magnetisation_T": 0.22, "site_moments_μB": {"Pu": 4.72}, "with_spin_orbit": {"sizes_of_spin_moments_μB": {"Pu": 4.56}, "net_spin_moment_μB_per_formula_unit": 4.85}, "without_it_on_the_same_k_points": {"sizes_of_spin_moments_μB": {"Pu": 4.72}, "net_spin_moment_μB_per_formula_unit": 5.0}, "list_of_orders": [{"order": "parallel spins", "energy_meV_per_magnetic_atom": 0}, {"order": "spins opposed in half of the Pu–Pu pairs at 7.01 Å and half at 7.36 Å", "energy_meV_per_magnetic_atom": 0.0}, {"order": "spins opposed in half of the Pu–Pu pairs at 7.01 Å and 2/3 at 7.36 Å", "energy_meV_per_magnetic_atom": 0.1}, {"order": "spins opposed in all of the Pu–Pu pairs at 7.01 Å and 2/3 at 7.36 Å", "energy_meV_per_magnetic_atom": 0.1}]}, "structure": {"cell": {"a": 7.025, "c": 12.272}, "sites": [["Na", "2c", "1/3", "2/3", 0.25], ["Pu", "2d", "2/3", "1/3", 0.25], ["Sn", "2b", 0, 0, 0], ["Cl", "12i", 0.0054, 0.3439, 0.6271]], "relaxed_in": "r²SCAN+U (U = 1 eV on Pu)", "starting_structure": "a calculated one from the Alexandria database"}, "ground_state": {"method": "r²SCAN+U", "program": "dft", "energy_above_hull_meV_per_atom": 44}, "notes_on_the_results": {"notes": ["By their coarse meshes of k-points, the list's energies can be several meV off.", "The magnetic order is undecided, since the lowest states are too close to rank with confidence. One of them has opposed spins and no net moment, and the values are for another. The spins lie 7.0 Å or more apart and hardly couple, so they would be paramagnetic at all but the lowest temperatures.", "This is the lowest state found from ten collinear starts. The list's distances and energies, per Pu, are from rougher runs with fewer k-points, on the structure relaxed from parallel spins. The gap depends on the order: in r²SCAN+U and on the same k-points, another state, with opposed spins and no net moment, has a gap that is 0.06 eV wider. The list leaves out further states, from +0.1 up.", "An order of the f orbitals strains the crystal by up to 0.5% and shifts atoms by up to 0.01 Å, which is averaged out in the structure that is given. Before that averaging, Pu has 6 Cl (4 at 2.73 and 2 at 2.75 Å).", "The electrons with a U may settle in several states, and this is the lowest that a search found in this cell. The orbitals with a U have less symmetry than the starting structure, and the atoms were free to follow. A run that starts from free atoms' orbitals, with high parallel spins, ends instead in a metal. That lies 56 meV per atom above the lowest state that a search of the orbitals finds, with both on a starting guess that a learned potential had relaxed and DFT hadn't."]}}